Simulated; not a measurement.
{"formula": "Y6Zn23", "space_group": "Fm-3m", "property": "vacancy", "of": {"defect": "Zn vacancy", "site": ["Zn", "32f", 0.1239, 0.1239, 0.1239], "charge": 0}, "method": {"name": "r²SCAN supercell, relaxed in a fixed cell", "program": "dft", "known_error": "In 25 pure metals the vacancy's energy was 0.3 eV from the measured one on average and up to 1.1 eV off; no alloy or metallic compound was checked, and of magnetic compounds only two oxides, whose O vacancies were 0.3 and 0.9 eV too high."}, "notes": ["It is in a supercell of 58 atoms that repeats every 8.9 Å.", "Its cell was run without spin, so no moment was looked for.", "In the compound the chemical potential of Zn is at most its element's, and wherever it is lower, the vacancy costs less by as much.", "An element's sites are numbered in the order in which the structure lists them."], "structure": {"cell": {"a": 12.565}, "sites": [["Y", "24e", 0.2915, 0, 0], ["Zn", "4a", 0, 0, 0], ["Zn", "24d", 0, 0.25, 0.25], ["Zn", "32f", 0.1239, 0.1239, 0.1239], ["Zn", "32f", 0.3277, 0.3277, 0.3277]], "relaxed_in": "r²SCAN", "starting_structure": "a calculated one from the Materials Project"}, "values": {"formation_energy_with_its_atom_put_in_its_element_eV": 0.76, "the_same_with_no_atom_moved_eV": 0.87, "element_as": "hcp Zn (space group P6_3/mmc)", "change_of_net_moment_muB": null}, "ground_state": {"method": "r²SCAN", "program": "dft", "energy_above_hull_meV_per_atom": 19, "magnetic_order": "none"}, "notes_on_the_results": {"notes": ["Of the sites that DFT relaxed, the cheapest is Zn3.", "Relaxing moves the nearest atoms: 10 Zn by between 0.15 Å inwards and 0.02 Å outwards; 3 Y by 0.11 Å inwards.", "A learned potential (PET-OMat) gave DFT its first guesses, and found no other low minimum by pushing the atoms around this vacancy. Also relaxed: Zn1, 0.26 eV higher (its largest move is Zn's 0.19 Å); Zn2, 0.63 eV higher (its largest move is Zn's 0.08 Å); Zn4, 0.78 eV higher (its largest move is Zn's 0.12 Å). That comparison is only on the relaxation's coarser k-points."]}, "run_times": {"this_property": ["The learned potential PET-OMat, relaxations of a supercell with a vacancy (57 atoms, 4 defect positions): 42 s on 16 vCPUs (AMD EPYC).", "r²SCAN relaxation in a fixed cell, 6 runs (25 k-points): from 25 s (57 atoms, 3 steps) to 1.7 min (57 atoms, 4 steps) on 16 vCPUs (Intel Xeon), summing to 7.2 min.", "r²SCAN single point, 6 runs: from 17 s (29 atoms, 400 k-points) to 8.7 min (57 atoms, 200 k-points) on 16 vCPUs, summing to 12 min.", "r²SCAN single point (29 atoms, 50 k-points): 37 s on 4 vCPUs (Intel Xeon).", "Together these used 5.3 vCPU-hours.", "Its runs, timed or not, include those on the perfect crystal, but not any shared ones behind its element's energy."]}}